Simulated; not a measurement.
{"formula": "Ba3SrRe2N6", "space_group": "P-3m1", "property": "relaxed structure and formation energy", "method": {"name": "r²SCAN", "program": "dft", "known_error": "On compounds other than oxides and halides in our tests, it missed measured formation enthalpies by 0.06 eV per atom and volumes by 1.6% on average. Its competing phases and elements may have used any of our builds. Put on one zero, their energies agreed within 0.13 meV per atom in nine of ten, but about one magnetic run in fifty ended in another state."}, "notes": ["The values with spin–orbit coupling rest on a further run, with no atom moved. All the others leave it out.", "The hull is built from a list of measured and predicted phases of these elements, in the same method. Most of those were relaxed by a learned potential and then loosely by DFT, which in a few left the potential's cell as it was.", "In our tests the cohesive energies of 22 transition metals missed by 0.4 eV per atom on average, and a compound carries its elements' errors in proportion.", "A label such as Ba1 counts that element's sites, in the structure's order.", "The formation energy is relative to bcc Ba, fcc Sr (ferromagnetic in r²SCAN, unlike the real metal; the moments lower that metal by about 8 meV per Sr atom), hcp Re and N₂ molecules.", "Our list of phases has no other structure of this formula, so none was compared.", "The gap in r²SCAN is typically 20 to 30% too narrow, by our tests."], "values": {"formation_energy_eV_per_atom": -0.946, "energy_above_hull_meV_per_atom": 0, "cohesive_energy_eV_per_atom": 5.26, "band_gap_eV": 2.39, "gap_is_direct": true, "least_direct_gap_eV": 2.39, "density_g_per_cm3": 6.09, "volume_Å3_per_atom": 21.73, "magnetic_order": "none", "formation_energy_with_spin_orbit_eV_per_atom": -0.936, "band_gap_with_spin_orbit_eV": 2.33, "least_direct_gap_with_spin_orbit_eV": 2.33, "dimensions_of_bonding": 3, "is_polar": false, "nearest_neighbours_Å": {"Re–N": 1.78, "Sr–N": 2.57, "Ba–N": 2.75}, "neighbours": {"Ba1": "6 N at 2.75 Å", "Ba2": "9 N (6 at 3.20 and 3 at 3.82 Å) and 5 Re (1 at 3.57, 3 at 3.70 and 1 at 3.80 Å) [3 more N at 4.37 Å]", "Sr": "6 N at 2.57 Å [SrN₆ octahedron, angles 81 to 99°]", "Re": "3 N at 1.78 Å [ReN₃ trigonal plane]", "N": "1 Re at 1.78 Å, 1 Sr at 2.57 Å and 4 Ba (1 at 2.75, 2 at 3.20 and 1 at 3.82 Å)"}, "shortest_distances_of_other_pairs_Å": {"Ba–Sr": 3.69}, "lowest_mixture_of_other_formulas": [{"formula": "Ba3ReN4", "space_group": "Pbca", "share_of_atoms": 0.476, "formation_energy_eV_per_atom": -0.973, "structure_is_by_analogy": true}, {"formula": "BaSrReN3", "space_group": "P6_3/mmc", "share_of_atoms": 0.429, "formation_energy_eV_per_atom": -0.963, "structure_is_from": "Alexandria"}, {"formula": "SrRe2N4", "space_group": "Cmm2", "share_of_atoms": 0.083, "formation_energy_eV_per_atom": -0.675, "structure_is_from": "our own calculations"}, {"formula": "Re", "share_of_atoms": 0.012}], "energy_above_that_mixture_meV_per_atom": -13}, "structure": {"cell": {"a": 6.392, "c": 7.37}, "sites": [["Ba", "1a", 0, 0, 0], ["Ba", "2d", "1/3", "2/3", 0.2736], ["Sr", "1b", 0, 0, 0.5], ["Re", "2d", "1/3", "2/3", 0.7581], ["N", "6i", 0.1733, 0.8267, 0.732]], "relaxed_in": "r²SCAN", "before_relaxation": {"source": "a calculated one from the Alexandria database", "space_group": "P-3m1", "cell": {"a": 6.453, "c": 7.42}, "sites": [["Ba", "1a", 0, 0, 0], ["Ba", "2d", "1/3", "2/3", 0.273], ["Sr", "1b", 0, 0, 0.5], ["Re", "2d", "1/3", "2/3", 0.7591], ["N", "6i", 0.1731, 0.8269, 0.7313]]}}, "notes_on_the_results": {"notes": ["DFT reaches this structure both by itself and after a learned potential has taken the relaxation's first steps. No distortion of lower symmetry was looked for, except any that an order of spins or orbitals brings, so the crystal may be unstable against one.", "Through its 6 N, Ba1 shares faces with 2 Sr, edges with 6 Ba, and corners with 6 Ba (Ba–N–Ba 164°) and 6 Re. Through its 9 N, Ba2 shares faces with 3 Ba, 3 Sr and 1 Re, edges with 3 Ba and 3 Re, and corners with 9 Ba. Through its 6 N, Sr shares faces with 8 Ba, and corners with 6 Re. Through its 3 N, Re shares a face with 1 Ba, edges with 3 Ba, and corners with 3 Ba and 3 Sr.", "No moments survive from a start with parallel spins.", "The band gap is direct, at A. The conduction bands are as low at Γ, to within 0.01 eV."]}, "run_times": {"relaxation_and_ground_state": ["The learned potential PET-MAD, first guess at the structure, which DFT may not use (12 atoms): 15 s on 4 vCPUs (AMD EPYC).", "r²SCAN single point, 4 runs (12 atoms): from 7 s (3×3×3 k-mesh) to 19 s (48 k-points, spin-polarised) on 4 vCPUs (Intel Xeon), summing to 52 s.", "r²SCAN relaxation, 2 runs (12 atoms): 14 s (3×3×3 k-mesh, 5 steps) and 25 s (48 k-points, 6 steps) on 4 vCPUs (Intel Xeon).", "r²SCAN single point with band energies, 2 runs (12 atoms, 36 k-points): 8 s (bands at 7 k-points) and 15 s (bands at 38 k-points) on 4 vCPUs (Intel Xeon).", "r²SCAN+SOC single point with band energies (12 atoms, 3×3×3 k-mesh, bands at 8 k-points): 6 s on 16 vCPUs (AMD EPYC).", "Together these used 10 vCPU-minutes."]}}